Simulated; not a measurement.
{"material": "amorphous Ta₃₆Ge₂₈Zr₂₂Hf₁₄ oxide", "family": "optical oxide films and glasses", "design": {"base": "Ta", "second": "Hf", "second_percent": 14, "third": "Ge", "third_percent": 28, "fourth": "Zr", "fourth_percent": 22}, "nominal_atomic_percent": {"Ge": 8.81, "Hf": 4.4, "O": 68.55, "Ta": 11.32, "Zr": 6.92}, "method": "One cell of this glass, which learned potentials quenched from the melt and DFT then relaxed. One cell's values scatter about the glass's. Springs kept the hot anions from pairing. So fast a quench leaves more disorder than a real glass has, and the composition may really crystallise or unmix. VASP then calculated the cells in r²SCAN+rVV10 at one k-point, without spin. A cell counts as relaxed if no force is over 0.15 eV/Å. A learned potential proposes how the ions follow a strain or a field, and directions in which it slides are pinned. That can leave one cell's modulus a fifth too high. The moduli are Voigt's averages, an upper bound. Neighbours are counted within 1.32 times the cation's usual distance to its three nearest anions, and their means are over the cations. The mean bond length averages each kind of bond's median. The formation energy is from the elements' crystals and molecules, whose runs had their own cutoff and k-meshes, with no correction. The electrons' responses are plain r²SCAN's. The spectrum is of independent electrons on a finer mesh, with the empty bands raised by HSE06's shift. Tauc's line is fitted where α is 30,000 to 200,000 per cm, and no gap is given where it ends well below the cells' lowest transitions. The index is at 633 nm, from ε∞ in a finite field, with that spectrum's dispersion.", "check_against_measurements": {"summary": "Against measurements on dense films and bulk glasses of oxides and oxynitrides, this method's mean error, and its root-mean-square error in a change, were: density 1% low and 5% (45 cases); Young's modulus 18% low and 21% (29 cases); index 1% high and 3% (34 cases); dielectric constant κ 3% low and 37% (76 cases); Tauc gap 13% low and 23% (31 cases, and 1 with no value). Over amorphous materials of all sorts, they were 1% high and 2% for 50 bond lengths, and 1% high and 13% for 53 coordination numbers. No formation energy or thermal conductivity was compared.", "properties": {"density": {"bar": "met", "least_change_taken_as_resolved": "12%"}, "Young's modulus": {"bar": "missed, with an error in a change of 21% (23% among films), against a bar of 11% and 64% for predicting no change", "least_change_taken_as_resolved": "26%"}, "refractive index": {"bar": "missed, with an error in a change of 4.1% among films, against a bar of 3.5% and 19% for predicting no change", "least_change_taken_as_resolved": "7%"}, "dielectric constant κ": {"bar": "missed, with an error in a change of 37% (45% among films), against a bar of 15% and 90% for predicting no change", "least_change_taken_as_resolved": "57%"}, "Tauc gap": {"bar": "missed, with an error in a change of 23%, against a bar of 9% and 39% for predicting no change", "least_change_taken_as_resolved": "26%"}, "mean bond length": {"bar": "missed, with an error in a change of 2.7% among films, against a bar of 2% and 22% for predicting no change", "least_change_taken_as_resolved": "4%"}, "mean coordination number": {"bar": "missed, with an error in a change of 13% (15% among films), against a bar of 10% and 69% for predicting no change", "least_change_taken_as_resolved": "17%"}}}, "atoms_in_the_cell": {"Ge": 9, "Hf": 5, "O": 67, "Ta": 10, "Zr": 7}, "density_g_per_cm3": 6.16, "youngs_modulus_gpa": 78.738, "mean_coordination": 5.355, "mean_bond_length_angstrom": 1.971, "formation_energy_ev_per_atom": -2.867, "static_dielectric_constant": 13.273, "refractive_index": 1.96, "tauc_gap_ev": 5.102, "bulk_modulus_gpa": 60.591, "shear_modulus_gpa": 30.675, "electronic_dielectric_constant": 3.72, "hse06_gap_between_levels_at_gamma_ev": 5.083, "failures": [], "structure_from_the_learned_potential": {"cubic_cell_side_angstrom": 11.212, "positions_angstrom": {"Ge": [[6.004, 2.15, 4.41], [9.014, 9.49, 1.078], [7.549, 0.357, 10.46], [10.41, 2.19, 2.451], [7.909, 0.431, 6.179], [11.097, 6.902, 6.425], [4.247, 3.153, 6.774], [0.234, 6.03, 0.856], [4.966, 8.141, 2.767]], "Hf": [[2.738, 8.4, 0.22], [2.495, 3.256, 2.07], [5.454, 6.869, 9.714], [6.896, 5.584, 4.232], [3.317, 6.228, 5.045]], "O": [[0.387, 8.555, 6.759], [4.186, 10.12, 7.611], [0.738, 3.811, 5.682], [7.065, 4.936, 6.107], [3.029, 10.529, 4.887], [10.381, 3.508, 3.587], [10.14, 5.892, 5.277], [5.938, 1.386, 2.767], [10.897, 10.946, 7.932], [1.502, 4.789, 0.726], [5.564, 9.839, 2.695], [9.042, 7.776, 0.829], [6.702, 7.012, 11.195], [6.086, 7.537, 7.99], [5.487, 3.057, 7.951], [10.07, 8.945, 9.281], [0.561, 1.185, 9.977], [7.577, 10.307, 0.462], [3.321, 1.431, 2.691], [4.483, 2.764, 5.066], [5.824, 9.454, 5.398], [4.971, 4.828, 9.949], [8.863, 9.404, 2.814], [3.278, 6.643, 10.398], [7.235, 4.373, 0.163], [4.108, 7.562, 1.434], [0.894, 1.853, 2.192], [4.966, 5.557, 4.178], [4.55, 8.811, 10.159], [11.065, 6.041, 2.561], [3.375, 0.838, 9.287], [2.36, 4.176, 9.23], [8.072, 11.03, 4.561], [2.072, 4.541, 3.534], [1.3, 6.461, 5.138], [2.731, 2.454, 7.406], [0.274, 0.498, 4.72], [7.277, 5.522, 9.038], [4.053, 4.277, 1.301], [6.555, 7.505, 3.095], [2.988, 10.164, 1.888], [0.98, 7.541, 0.449], [3.573, 7.576, 6.498], [0.62, 5.842, 7.666], [4.779, 0.099, 0.154], [6.392, 1.285, 5.897], [3.34, 4.745, 6.572], [2.03, 9.821, 10.219], [0.408, 9.828, 3.045], [9.543, 0.754, 2.814], [7.018, 3.428, 3.722], [2.691, 2.678, 11.149], [6.924, 1.9, 11.077], [0.427, 2.933, 8.27], [10.479, 10.248, 0.599], [9.458, 7.324, 7.336], [9.293, 2.802, 1.246], [8.183, 10.258, 7.248], [3.835, 8.052, 4.111], [9.969, 5.507, 0.045], [7.623, 7.245, 5.291], [8.541, 2.955, 8.878], [6.323, 11.116, 9.24], [9.597, 9.231, 5.293], [7.972, 5.322, 2.369], [9.178, 1.536, 6.571], [9.138, 0.46, 9.788]], "Ta": [[4.564, 0.08, 1.938], [8.216, 6.086, 0.668], [3.298, 4.779, 10.824], [4.069, 9.29, 5.888], [10.174, 10.555, 4.017], [4.542, 10.557, 9.416], [2.071, 2.155, 9.433], [0.179, 5.015, 4.117], [1.466, 4.225, 7.276], [9.933, 9.346, 7.454]], "Zr": [[0.09, 10.353, 10.033], [7.598, 6.459, 7.242], [7.528, 8.975, 4.354], [7.424, 3.044, 1.616], [1.794, 11.211, 3.454], [6.806, 3.626, 9.408], [9.982, 1.704, 8.373]]}}, "structure_relaxed_by_dft": {"cubic_cell_side_angstrom": 11.095, "positions_angstrom": {"Ge": [[5.994, 2.072, 4.428], [8.84, 9.282, 1.026], [7.334, 0.273, 10.3], [10.34, 2.192, 2.19], [7.749, 0.337, 6.202], [11.04, 6.85, 6.323], [4.172, 3.048, 6.719], [0.174, 6.192, 0.751], [5.03, 7.959, 2.692]], "Hf": [[2.744, 8.413, 0.302], [2.517, 3.226, 2.046], [5.356, 6.912, 9.771], [7.031, 5.457, 4.246], [3.361, 6.049, 4.875]], "O": [[0.464, 8.501, 6.671], [3.956, 9.92, 7.565], [0.622, 3.782, 5.477], [7.158, 4.785, 6.19], [2.986, 10.328, 4.815], [10.447, 3.661, 3.136], [10.033, 5.916, 5.106], [5.942, 1.372, 2.748], [10.831, 10.828, 7.891], [1.526, 4.994, 0.712], [5.567, 9.671, 2.658], [8.993, 7.591, 0.695], [6.532, 7.067, 0.237], [6.073, 7.326, 8.011], [5.381, 3.006, 7.933], [10.022, 8.815, 9.228], [0.448, 1.195, 9.922], [7.386, 10.103, 0.42], [3.324, 1.421, 2.694], [4.44, 2.692, 5.0], [5.778, 9.328, 5.426], [4.921, 4.895, 9.785], [8.734, 9.302, 2.775], [3.194, 6.662, 10.259], [6.845, 4.238, 0.302], [4.037, 7.358, 1.447], [0.933, 1.75, 2.101], [5.104, 5.385, 4.204], [4.515, 8.772, 10.204], [11.045, 6.317, 2.487], [3.37, 1.019, 9.193], [2.351, 4.156, 9.063], [7.927, 10.913, 4.535], [2.175, 4.633, 3.481], [1.333, 6.423, 5.087], [2.606, 2.373, 7.259], [0.27, 0.498, 4.706], [7.518, 5.551, 9.423], [4.035, 4.18, 1.222], [6.606, 7.348, 3.131], [2.981, 10.008, 1.865], [0.888, 7.72, 0.265], [3.559, 7.354, 6.414], [0.607, 5.758, 7.571], [4.714, 0.166, 0.176], [6.225, 1.178, 5.939], [3.287, 4.632, 6.44], [2.2, 9.896, 10.104], [0.34, 9.81, 2.934], [9.343, 0.952, 2.877], [7.109, 3.306, 3.82], [2.466, 2.743, 11.072], [6.801, 1.862, 10.901], [0.371, 2.928, 8.153], [10.249, 10.205, 0.593], [9.447, 7.227, 7.297], [9.206, 2.681, 0.953], [8.06, 10.013, 7.202], [3.885, 7.884, 4.041], [9.908, 5.401, 11.082], [7.556, 7.123, 5.409], [8.409, 3.034, 8.78], [6.106, 10.964, 9.079], [9.532, 9.166, 5.245], [7.921, 5.13, 2.231], [9.019, 1.454, 6.557], [8.92, 0.392, 9.611]], "Ta": [[4.568, 0.06, 1.951], [8.034, 5.906, 0.388], [3.201, 4.799, 10.677], [4.003, 9.079, 5.833], [10.001, 10.532, 3.945], [4.284, 10.468, 9.327], [1.94, 2.191, 9.331], [0.226, 5.128, 3.929], [1.406, 4.149, 7.059], [9.886, 9.246, 7.39]], "Zr": [[0.121, 10.218, 9.987], [7.632, 6.287, 7.339], [7.477, 8.827, 4.405], [7.4, 2.961, 1.688], [1.766, 0.009, 3.433], [6.658, 3.532, 9.447], [9.801, 1.721, 8.354]]}}, "run_times": ["melt and quench on the learned potential PET-MAD-S 1.6 (with VASP's single points, to correct its pressure), 6 runs (98 to 102 atoms): 9,352 to 10,259 s each on 4 vCPUs (AMD EPYC).", "r²SCAN+rVV10 relaxation in VASP, 6 runs (98 to 102 atoms): 836 to 3,992 s each on 16 vCPUs (AMD EPYC, Intel Xeon).", "r²SCAN response to a field in VASP, 4 runs (98 to 102 atoms): 1,774 to 3,394 s each on 16 vCPUs (AMD EPYC).", "r²SCAN+rVV10 force constants in VASP, 4 runs (98 to 102 atoms): 968 to 1,500 s each on 16 vCPUs (AMD EPYC, Intel Xeon).", "r²SCAN+rVV10 elastic constants in VASP, 6 runs (98 to 102 atoms): 1,880 to 5,103 s each on 16 vCPUs (AMD EPYC, Intel Xeon).", "HSE06 levels in VASP, 4 runs (98 to 102 atoms): 268 to 411 s each on 16 vCPUs (AMD EPYC, Intel Xeon).", "r²SCAN optical spectrum in VASP, 4 runs (98 to 102 atoms): 704 to 1,061 s each on 16 vCPUs (AMD EPYC, Intel Xeon)."]}